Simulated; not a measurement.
{"formula": "Ba2InO3F", "space_group": "P4/nmm", "property": "point defect", "of": {"defect": "Ba vacancy", "site": ["Ba", "2c", 0.25, 0.25, 0.3801]}, "method": {"name": "HSE06 supercell at one k-point, with the atoms held where r²SCAN left them after a search in PBEsol, and corrected for its size", "program": "VASP 6.6.1, with our DFT code for the band gap and the permittivities, and pydefect 0.10.1 for the correction", "known_error": "This sort of defect wasn't checked systematically, but donors' levels deeper than 0.1 eV were 0.3 eV from measured ones on average, and anion vacancies' 0.5 eV; it binds localised holes less deeply than our study in r²SCAN, by up to 2 eV in the widest gaps."}, "notes": ["At a charge of 0 or above, the vacancy's holes can bond the anions around it in many ways. So further starting structures brought those anions together, or moved one towards the empty site. The most promising new structures, if any, were also relaxed in r²SCAN, and count where it finds them clearly lower. A still lower one isn't ruled out.", "Only the nearest neighbours are listed, so longer bonds may be left out.", "The remaining notes are on the crystal's structure and ground state.", "The gap in r²SCAN is typically 20 to 30% too narrow, by our tests."], "caution": "Some of these results are doubtful; see the notes after them.", "structure": {"origin_choice": 2, "cell": {"a": 4.178, "c": 13.923}, "sites": [["Ba", "2c", 0.25, 0.25, 0.1021], ["Ba", "2c", 0.25, 0.25, 0.3801], ["In", "2c", 0.25, 0.25, 0.7663], ["O", "2c", 0.25, 0.25, 0.9179], ["O", "4f", 0.75, 0.25, 0.2591], ["F", "2c", 0.25, 0.25, 0.5743]], "relaxed_in": "r²SCAN", "starting_structure": "a calculated one from the Materials Project"}, "values": {"host_band_gap_eV": 3.62, "stable_charges": null, "transition_levels": [{"charges": "+2/-1", "above_valence_band_eV": null, "below_conduction_band_eV": null}, {"charges": "-1/-2", "above_valence_band_eV": null, "below_conduction_band_eV": null}]}, "ground_state": {"method": "r²SCAN", "program": "our DFT code", "energy_above_hull_meV_per_atom": 0, "magnetic_order": "none"}, "notes_on_the_results": {"notes": ["Charges from +2 to −2 were calculated, in a supercell of 112 atoms whose images lie 11.8 Å apart. There, at one mean-value k-point, away from Γ, VASP relaxed 27 defect structures with PBEsol, and then, with r²SCAN, the best at each charge that the defect held. A relaxation stops, often at its first step in the second functional, once it is predicted to gain under 4 meV more in the first or 8 meV in the second, and that gain is counted. One that runs out of steps may have up to 50 meV left. The size correction (after Kumagai and Oba) uses a static permittivity of 15 to 23 by axis. Of two sites it is on the one that is lowest at a charge of −2, by 0.00 eV in PBEsol. Its other charges were started only there, and on another site its levels may differ.", "VASP then ran HSE06 on three of the defect's structures and on the perfect cell, with the atoms held. Those are the states that were stable in r²SCAN or might become so, and the hybrid hasn't tested any other charge. The valence-band top is the perfect cell's highest level, moved by r²SCAN's step from its k-point to the true top, and the gap of 3.6 eV is HSE06's by our DFT code.", "As the Fermi level rises through the gap, the defect's charge seems to go from +2 to −1, then −2. (+2/−1) isn't settled: at a charge of −1, the study in r²SCAN, with self-interaction taken out, traps its hole, and the hybrid binds it less than that study does, and by under 0.6 eV if at all, on a structure from that study. The charge of +2 may not be stable at all, since the state at a charge of 0 may lie lower. (−1/−2) isn't settled: at a charge of −1, the study in r²SCAN, with self-interaction taken out, traps its hole, and the hybrid binds it less than that study does, and by under 0.6 eV if at all, on a structure from that study.", "Counting from the valence-band top, the study from r²SCAN's energies, in the same gap, has (0/−1) not settled; (−1/−2) at 0.77 eV. That study's energy at a charge of −1 isn't plain r²SCAN's, whose self-interaction tends to spread a carrier. The trapped hole's energy is taken from its orbital, as calculated in the same structure without that carrier.", "At a charge of −2, its 4 nearest O (at first 2.68 Å away) move about 0.25 Å outwards, and its 5 nearest F (at first 2.70 to 3.02 Å away) move about 0.25 Å outwards. At a charge of +2, one O atom nearby moves 2.1 Å, into the empty site, and then has 2 O at 1.46 Å.", "At a charge of +2, HSE06 leaves a force of 0.9 eV/Å, net of any in the perfect cell, on an atom, so that state might gain up to some tenths of an eV by relaxing. With self-interaction taken out, the study in r²SCAN traps a hole 0.77 eV from the valence-band top, at a charge of −1. Methods can differ by half an eV or more on such a carrier, even on one structure.", "These further numbers aren't settled. A state at a charge of −1 isn't counted, since a carrier is bound less than in r²SCAN with its self-interaction taken out. If it is counted, then by HSE06's own states, at +2, −1 and −2, (+2/−1) lies 0.11 eV above the valence-band top, and (−1/−2) lies 0.22 eV above the valence-band top.", "HSE06 often makes so wide a gap too narrow, by a few tenths of an eV or, in the widest, by over 2 eV, so levels may lie further from one edge or both than is given, and one just inside the true gap may be missed."]}, "run_times": {"this_property": ["Our DFT code, r²SCAN single point (14 atoms, 36 k-points): 6 s on 4 vCPUs (AMD EPYC).", "Our DFT code, HSE06 single point with band energies (14 atoms, 36 k-points, bands at 1 k-point): 43 s on 16 vCPUs (AMD EPYC).", "Our DFT code, r²SCAN single point with band energies (14 atoms, 147 k-points, bands at 4 k-points): 11 s on 4 vCPUs (AMD EPYC).", "Our DFT code, r²SCAN DFPT Γ-point phonons, permittivity and Born charges with their ground state (14 atoms, 36 k-points, further k-points of its own for the field's response): 23 s on 16 vCPUs (AMD EPYC).", "pydefect, finite-size charge corrections, 31 runs: 2 to 3 s each on 4 vCPUs, summing to 76 s.", "Its runs, timed or not, include those on the perfect crystal, and the semilocal search for the defect's structures."]}}